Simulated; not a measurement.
{"formula": "CsNa2Cd2F7", "space_group": "I4/mmm", "property": "band gap", "method": {"name": "HSE06, without phonons or spin–orbit coupling, but for the values that name the coupling", "program": "dft"}, "notes": ["Coordinates of k are in the reciprocal axes of the conventional cell."], "values": {"band_gap_eV": 5.51, "gap_type": "indirect", "valence_top_at": "zone-boundary point k = (0.5, 0.5, 0)", "conduction_bottom_at": "Γ", "least_direct_gap_eV": 6.89, "least_direct_gap_at": "Γ", "band_gap_with_spin_orbit_eV": 5.5}, "structure": {"cell": {"a": 4.492, "c": 18.754}, "sites": [["Cs", "2a", 0, 0, 0], ["Na", "4d", 0, 0.5, 0.25], ["Cd", "4e", 0, 0, 0.3826], ["F", "2b", 0, 0, 0.5], ["F", "4e", 0, 0, 0.2646], ["F", "8g", 0, 0.5, 0.1227]], "relaxed_in": "r²SCAN", "starting_structure": "a calculated one from the Alexandria database"}, "ground_state": {"method": "r²SCAN", "program": "dft", "energy_above_hull_meV_per_atom": 21, "band_gap_eV": 4.23, "magnetic_order": "none"}, "notes_on_the_results": {"notes": ["The gap with spin–orbit coupling is HSE06's, less the 0.01 eV that the coupling takes from the gap in r²SCAN on this structure."], "on_the_method": {"known_error": "In our tests on ten ionic halides to which it gave 4 to 6 eV, HSE06 was 1.1 to 2.6 eV narrower than the measured band gap."}}, "run_times": {"this_property": ["HSE06 single point with band energies (12 atoms, 25 k-points, bands at 4 k-points): 6 s on 16 vCPUs (AMD EPYC).", "r²SCAN+SOC single point with band energies (12 atoms, 75 k-points, with a search for the band edges over many further k-points): 5 s on 16 vCPUs (AMD EPYC).", "Together these used 2.9 vCPU-minutes.", "Of these, the runs added for a study of the band edges with spin–orbit coupling (methods run: r²SCAN+SOC) used 80 vCPU-seconds.", "A calculation may also rest on runs that weren't added for it."]}}